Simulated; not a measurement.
{"formula": "Na3ScCl6", "space_group": "P2_1/c", "property": "refractive index and optical absorption", "method": {"name": "r²SCAN by independent particles, moved to HSE06's gap, without excitons, local fields, phonons or spin–orbit coupling", "program": "dft", "known_error": "In our tests on 54 crystals with direct gaps over 1.2 eV, it missed the refractive index measured below the gap by 3% on average, while Abbe numbers were about a quarter too high, and absorption near the edge was often only half the measured."}, "notes": ["The onsets rest on HSE06's gap, which is too narrow in such halides, and leave out excitons, which lower a real edge and so take back part of that error. In our tests on five, that gap lay from 1.5 eV under the measured edge of absorption to 0.3 above it.", "The remaining notes are on the crystal's structure and ground state.", "The gap of a halide in r²SCAN is typically 25 to 35% too narrow, by our tests."], "values": {"refractive_index_at_long_wavelengths": 1.69, "electronic_permittivity": 2.85, "refractive_index_at_589_nm": 1.72, "birefringence_at_long_wavelengths": 0.007, "birefringence_at_589_nm": 0.008, "abbe_number": 36, "onset_of_direct_absorption_at_1_per_μm_eV": 5.68, "onset_above_band_gap_eV": 0.05, "onset_of_direct_absorption_at_10_per_μm_eV": 5.76, "direct_absorption_at_589_nm_per_μm": 0, "efficiency_of_an_ideal_solar_cell_0.5_μm_thick_by_direct_absorption_percent": 0.0}, "structure": {"cell": {"a": 6.653, "b": 7.142, "c": 11.884, "beta": 123.66}, "sites": [["Na", "2a", 0, 0, 0], ["Na", "4e", 0.2127, 0.086, 0.7455], ["Sc", "2d", 0.5, 0, 0.5], ["Cl", "4e", 0.1306, 0.1774, 0.4354], ["Cl", "4e", 0.2601, 0.7036, 0.4255], ["Cl", "4e", 0.4037, 0.0531, 0.2665]], "relaxed_in": "r²SCAN", "starting_structure": "a calculated one from the Materials Project"}, "ground_state": {"method": "r²SCAN", "program": "dft", "energy_above_hull_meV_per_atom": 0, "magnetic_order": "none"}, "notes_on_the_results": {"notes": ["Every transition is moved up by 1.16 eV, which makes the least direct gap 5.66 eV, as in HSE06. The band gap in HSE06 is 5.63 eV, and without phonons nothing is absorbed between the two.", "The transition across r²SCAN's least direct gap, at Γ, is weak: its Kane energy 2|p|²/m is 0.24 eV, as a mean over polarisations. The first transition at that point whose mean Kane energy is 1 eV or more lies 0.24 eV higher.", "The polarisations' onsets lie close together: their spread, from where one reaches 1 per μm to where all do, is 0.07 eV.", "Up to 13 eV, the mean ε₂, smoothed, has peaks of 3.2 at 6.0 eV, 2.2 at 7.5 eV and 2.8 at 8.7 eV."]}, "run_times": {"this_property": ["HSE06 single point with band energies (20 atoms, 12 k-points, bands at 7 k-points): 36 s on 16 vCPUs (AMD EPYC).", "r²SCAN single point with independent-particle optics, 2 runs (20 atoms, 36 k-points): 37 s (1 k-point for the optics, 60 empty bands) and 9.3 min (97 empty bands) on 4 vCPUs (AMD EPYC).", "Together these used 49 vCPU-minutes."]}}